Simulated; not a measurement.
{"formula": "InAlN2", "space_group": "Pmc2_1", "property": "large polarons", "method": {"name": "r²SCAN, by Fröhlich's model and Feynman's solution of it, from the band masses, the Born charges and the vibrations at Γ", "program": "dft", "known_error": "In our tests on six simple semiconductors and halides, the electrons' coupling lay within 20% of the value that follows from measurements in five (listed by Devreese, arXiv:cond-mat/0004497) and was half of it in CuCl (whose measured phonon we took from memory), and holes, edges of d or f bands and compounds of Pb, Bi or Po weren't tested."}, "notes": ["Spin–orbit coupling is left out. Where an edge is made of the levels of In, other than s levels, it can change that carrier's mass severalfold, and the other values change with the mass.", "Masses are in electron masses, at the polar phonons' energy from each band edge, and α is the Fröhlich coupling. The model leaves out short-range forces, which can trap a carrier whatever its α.", "The remaining notes are on the crystal's structure and ground state.", "The gap in r²SCAN is typically 20 to 30% too narrow, by our tests."], "values": {"electron_frohlich_coupling": 0.482, "electron_polaron_binding_meV": 41, "electron_polaron_mass_m_e": 0.23, "hole_frohlich_coupling": 1.29, "hole_polaron_binding_meV": 111, "hole_polaron_mass_m_e": 1.7, "mean_longitudinal_polar_phonon_meV": 85}, "structure": {"cell": {"a": 3.294, "b": 5.771, "c": 5.372}, "sites": [["In", "2a", 0, 0.176, 0], ["Al", "2b", 0.5, 0.3394, 0.4984], ["N", "2a", 0, 0.1893, 0.5937], ["N", "2b", 0.5, 0.3659, 0.1484]], "relaxed_in": "r²SCAN", "starting_structure": "an ordered model of a disordered alloy, made by putting other elements into a structure from the Materials Project or the Crystallography Open Database and relaxing it with the learned potential PET-OMat"}, "ground_state": {"method": "r²SCAN", "program": "dft", "energy_above_hull_meV_per_atom": 39, "magnetic_order": "none"}, "notes_on_the_results": {"notes": ["ε∞ is 5.50 and ε₀ is 10.1, and 1/ε∞ − 1/ε₀, as a mean over directions, is 0.0829. The longitudinal polar modes that screen most lie between 69 and 99 meV.", "Electrons, at Γ: the conductivity mass is 0.22, and α uses ⟨√m⟩² = 0.21. Summed over the polar modes, α is 0.48, and with a mean phonon of 85 meV the length √(ħ/2mω) is 14.7 Å. The polaron is bound by 41.2 meV, and its mass is 0.23.", "Holes, at Γ: the conductivity mass is 1.2, and α uses ⟨√m⟩² = 1.5. Summed over the polar modes, α is 1.29, and with a mean phonon of 85 meV the length √(ħ/2mω) is 5.5 Å. That is only a few atomic spacings, so the model's values are rough. The polaron is bound by 111 meV, and its mass is 1.7. With the band's anisotropy, the coupling adds to the polaron's mass, to first order, as α = 1.98 would in a round band. By direction and band, the masses run from about 0.23 to 4.8 or more, so one mass stands for them only roughly. The band is no ellipsoid, and by a rough estimate its warping could change the polaron's mass by a tenth to a fifth.", "Each band within 0.12 eV of an edge is calculated out to 0.4 Å⁻¹ from it, and interpolated smoothly between the calculated directions. The conductivity mass is from the carriers' mean squared speed in those bands, by Boltzmann's weights. Their kT is set to two fifths of the phonons' energy, so that a parabolic band's current would be carried at that energy.", "For the coupling and the range of masses, a band is taken as a parabola in each direction, which understates α and the polaron's mass where it flattens further out. Where it doesn't reach the phonons' energy, the parabola is fitted where it comes nearest to that, and is rough. In the coupling, a split-off band counts by its Boltzmann factor at 300 K, or is left out if it's over 0.04 eV away and flat in some direction. A polaron's mass is the conductivity mass times the factor that Feynman's whole solution gives for the ellipsoid that best fits its band.", "The remaining notes are on the crystal's structure and ground state.", "Another structure of this formula, one from the Materials Project in space group Pna2_1, lies 26 meV per atom below the crystal."]}, "run_times": {"this_property": ["r²SCAN DFPT Γ-point phonons, permittivity and Born charges with their ground state (8 atoms, 144 k-points, further k-points of its own for the field's response): 22 s on 16 vCPUs (AMD EPYC).", "r²SCAN single point with band energies (8 atoms, 90 k-points, bands at 56 k-points): 9 s on 4 vCPUs (AMD EPYC).", "Together these used 6.5 vCPU-minutes."]}}